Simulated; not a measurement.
{"property": "capture of carriers at a defect's level", "host": "α-Al₂O₃", "formula": "Al2O3", "space_group": "R-3c", "defect": "Zr on a site of Al", "symbol": "Zr_Al", "level": "(0/-1)", "series": ["Capture at the levels of Zr_Al in α-Al₂O₃", "Capture at the (0/-1) level of Zr_Al in α-Al₂O₃, alone and with a neighbouring defect", "Capture at the (0/-1) level of defects on a site of Al in α-Al₂O₃", "Capture at the (0/-1) level of Zr on a cation's site, in several hosts"], "method": "Every value is calculated by DFT, and not measured, in our plane-wave PAW DFT code. Each is under its method's name: the screened hybrid HSE06; DD-r²SCAN, which is r²SCAN with a share of 1/ε∞ = 0.322 of unscreened exact exchange; the middle-range hybrid HISS; or plain r²SCAN, whose gap is too narrow. The cell has 190 sites, on r²SCAN's lattice, with one mean-value k-point and smooth cutoffs centred on 510 eV (HSE06 and HISS) and 540 eV (DD-r²SCAN and r²SCAN). Each charge's start came from a search of many sites, shapes and spins in r²SCAN and HSE06, on an earlier build. HSE06 relaxed those starts. To find two states that a downhill path joins, one charge's structure is then given the other charge and relaxed. Each method relaxed both states at those spins, and followed each along the line through the minima, with closed shells kept unpolarised. Lower electronic states were searched for at both minima's structures, and not at the other points. The points take a looser SCF tolerance than the default, which moved a test's energy by under 0.2 meV. Where the carrier leaves its orbital on the defect, the difference of the two curves is extended as a straight line. Levels have Kumagai and Oba's correction (Phys. Rev. B 89, 195205), and count from that method's own band edges. The ions beyond the cell are added, as a second vibration that a point charge displaces, to the relaxation energies, Huang–Rhys factors, light, barriers and cross-sections. Cross-sections follow Alkauskas, Yan and Van de Walle (Phys. Rev. B 90, 075202), on each method's anharmonic curves. All take HSE06's electron–phonon coupling with the bands within 26 meV of the edge, uncorrected for the cell's charge, and a point charge's Sommerfeld factor at HSE06's harmonic mean mass. That analysis is by our own code. There is no spin–orbit coupling, dispersion term, vibrational entropy or narrowing of the gap by vibrations.", "lab_check": {"result": "This kind missed most of the marks that were set before it was compared with measurements. Only its levels passed. The figures are HSE06's, mostly for Si, Ge and GaN, and no gate oxide or silicon nitride was checked.", "levels": "Passed in HSE06 and DD-r²SCAN, and missed in the other two. 55 of 57 were found, and missed by 0.13 eV on average (10% of the gap), and by up to 0.67. DD-r²SCAN's missed by 0.13, HISS's by 0.18 and r²SCAN's by 0.28. Differences within a host missed by 0.14 eV, which is 90% of their mean size, though those over 0.2 eV had the right sign in 93% of pairs. The only three in oxides (Ga₂O₃ and ZnO) were all about 0.4 eV too shallow (34 to 71% of their depth). HSE06's gaps of GaN and AlN are 8% too narrow, and the other hybrids' 5 to 16% too wide. Oxides' gaps may be further off.", "relaxation_energies": "Missed. 20 were too large by 0.17 eV on average (53% of the measured mean), as an offset and not a factor, and the other hybrids' were larger still. In GaN about 0.07 eV of that comes from how the measured ones are defined. Changes within a host were good to 28%, and those over 0.1 eV had the right sign in 96% of pairs. Ten phonon energies were 37% too low, largely as they leave out the ions beyond the cell.", "light": "Missed. All 16 energies were too low, by 0.45 eV on average (17%; DD-r²SCAN's missed by 12% and HISS's by 11%) and by up to 1.3 in ZnO, though changes over 0.2 eV within a host all had the right sign. Ten widths in GaN were within 11% on average, but their order was unreliable.", "cross_sections": "Missed badly. 30 of 44 got a value. The 16 that release under three times their relaxation energy were off by a median factor of 10, and by up to 10⁵. The other 14 were off by a median factor of about 6,000, and by up to 10¹⁰ or more, nearly all too low, as were all 7 at attractive centres.", "barriers": "Missed. The cross-sections' own had a value for only 11, which missed by 0.02 eV on average, or as much as their size. Of the 16 classical barriers on the curves, 8 were under 0.1 eV, and the rest were 0.12 to 2.3 eV. So a high barrier or a small cross-section here doesn't show that the real capture is slow."}, "known_error": "A random sample, of 69 levels of 25 defects, was repeated in HSE06 in a cell about twice as large, at one k-point. In gaps over 2 eV the levels moved by 0.3% of the gap on average, the relaxation energies by 1.5% of their mean and the barriers by 5% of theirs. In narrower gaps those were 1.3%, 7% and 27%, the last mostly in a few cases. Cross-sections typically moved under twofold, but at worst by over 10⁵ (in Ge). By the later, fuller set of those repeats, about one in nine distances between the minima, and one in seven Huang–Rhys factors, moved by 10% or more. Searching 26 crossings in all coordinates changed their barriers by about 20% of their mean, and lowered 5 by over 0.1 eV. In a small cell, VASP's HSE06 repeated 172 sums of the two relaxation energies to 0.3% of their mean in the wider gaps, and to 0.5% in the narrower. In one more it ended in another electronic state, and was 55% higher. A barrier that rests on an extended curve is rough. Searching 61 defects again, with three times the random moves, found a lower state at 7 of their 183 stable charges (4%).", "definitions": "Q is the mass-weighted distance along the straight line from the higher charge's minimum (x = 0) to the lower's (x = 1). A charge's relaxation energy is its energy at the other's structure above its own minimum. Its phonon energy is from the cell's curvature along Q about that minimum, and its Huang–Rhys factor counts the phonons in its relaxation. A barrier on the curves is the least classical energy at which the two states meet, with the carrier at its band's edge. Tunnelling or a crossing off the line can make a real activation energy far lower, and a repulsive centre's field adds to it. Marcus's is (released − λ)²/4λ, for the mean relaxation energy λ, where the two are within twofold. A capture is inverted if it releases more than the final charge's relaxation energy. Light's energies are vertical ones, between the level and that band's edge. They're given where they lie in the gap and both charges keep the carrier on the defect, and don't show that it glows. A width is at half height, for a Gaussian. It takes one vibration along the line for all those in the cell, and so is narrower than they would give wherever soft and stiff ones both take part. A cross-section is for direct capture by many phonons alone, into one final structure, and is the coefficient over √(3kT/m), with the density-of-states mass. It leaves out capture through excited or hydrogen-like states, other vibrations, Auger capture and light, so a real one can be far larger. The carrier is taken to be in its band, though many oxides trap holes by themselves. A host's atom between the sites, with an empty site beside it, has sometimes just swung aside by about 1 Å, with its bonds whole. A small v is a vacancy.", "band_gap_eV": {"HSE06": 8.11, "DD-r²SCAN": 10.15, "HISS": 9.45, "r²SCAN": 7.15}, "level_above_valence_band_eV": {"HSE06": 7.37, "DD-r²SCAN": 8.42, "HISS": 8.08, "r²SCAN": 6.55}, "distance_between_the_minima_u½Å": {"HSE06": 1.22, "DD-r²SCAN": 1.25, "HISS": 1.21, "r²SCAN": 1.26}, "longest_move_of_an_atom_Å": {"HSE06": 0.09, "DD-r²SCAN": 0.1, "HISS": 0.09, "r²SCAN": 0.09}, "part_of_each_relaxation_energy_from_ions_beyond_the_cell_eV": 0.39, "states": [{"charge": 0, "net_spin_μB": 1, "structure_in_HSE06": "One Zr lies on a 6-fold site of Al, with 6 O at 1.99 to 2.19 Å.", "relaxation_energy_eV": {"HSE06": 1.13, "DD-r²SCAN": 1.19, "HISS": 1.18, "r²SCAN": 1.12}, "phonon_energy_meV": {"HSE06": 67, "DD-r²SCAN": 67, "HISS": 69, "r²SCAN": 64}, "Huang_Rhys_factor": {"HSE06": 15.0, "DD-r²SCAN": 15.0, "HISS": 15.0, "r²SCAN": 15.0}}, {"charge": -1, "net_spin_μB": 2, "structure_in_HSE06": "One Zr lies on a 6-fold site of Al, with 6 O at 2.12 to 2.23 Å.", "relaxation_is_a_rough_one_from_an_extended_curve_in": "r²SCAN", "relaxation_energy_eV": {"HSE06": 1.14, "DD-r²SCAN": 1.2, "HISS": 1.19, "r²SCAN": 1.13}, "phonon_energy_meV": {"HSE06": 65, "DD-r²SCAN": 65, "HISS": 67, "r²SCAN": 63}, "Huang_Rhys_factor": {"HSE06": 15.0, "DD-r²SCAN": 16.0, "HISS": 16.0, "r²SCAN": 15.0}}], "electron_capture": {"reaction": "Zr_Al(0) + e⁻ → Zr_Al(-1)", "centre": "neutral", "energy_released_eV": {"HSE06": 0.75, "DD-r²SCAN": 1.73, "HISS": 1.37, "r²SCAN": 0.6}, "barrier_on_the_curves_eV": {"HSE06": 0.03, "DD-r²SCAN": 0.06, "HISS": 0.01, "r²SCAN": 0.06}, "Marcus's_barrier_eV": {"HSE06": 0.03, "DD-r²SCAN": 0.06, "HISS": 0.01, "r²SCAN": 0.06}, "emitted_light_eV": {"DD-r²SCAN": 0.52, "HISS": 0.18}, "absorbed_light_that_frees_the_carrier_eV": {"HSE06": 1.88, "DD-r²SCAN": 2.91, "HISS": 2.55, "r²SCAN": 1.72}, "doubts_on_the_cross_section": "The coupling is that of one of several orbitals of nearly the same energy, so the carrier's own may differ. With the coupling at Zr_Al(0) instead, HSE06 gives 1.7e-17 cm².", "direct_multiphonon_cross_section_at_300_K_cm²": {"HSE06": 2.3e-16, "DD-r²SCAN": 2.4e-16, "HISS": 5.6e-16, "r²SCAN": 1e-16}, "its_range_among_the_hybrids_in_decades": 0.4, "in_HSE06": {"coupling_eV_per_u½Å": 0.02, "coupling_taken_at": "Zr_Al(-1)", "Sommerfeld_factor_at_300_K": 1.0, "coefficient_at_300_K_cm³_per_s": 4.4e-09, "cross_section_cm²": {"150 K": 3.3e-16, "450 K": 1.9e-16}, "its_activation_energy_near_300_K_eV": -0.01}}, "hole_capture": {"reaction": "Zr_Al(-1) + h⁺ → Zr_Al(0)", "centre": "attractive", "energy_released_eV": {"HSE06": 7.37, "DD-r²SCAN": 8.42, "HISS": 8.08, "r²SCAN": 6.55}, "barrier_rests_on_an_extended_curve_in": "HSE06, DD-r²SCAN, HISS and r²SCAN", "barrier_on_the_curves_eV": {"HSE06": "over 2.5", "DD-r²SCAN": "over 2.5", "HISS": "over 2.5", "r²SCAN": "over 2.5"}, "Marcus's_barrier_eV": {"HSE06": "over 2.5", "DD-r²SCAN": "over 2.5", "HISS": "over 2.5", "r²SCAN": "over 2.5"}, "emitted_light_eV": {"HSE06": 6.24, "DD-r²SCAN": 7.24, "HISS": 6.9, "r²SCAN": 5.43}, "its_width_at_0_K_eV": {"HSE06": 0.69, "DD-r²SCAN": 0.71, "HISS": 0.71, "r²SCAN": 0.68}, "absorbed_light_that_frees_the_carrier_eV": {"DD-r²SCAN": 9.63, "HISS": 9.27}, "doubts_on_the_cross_section": "In HSE06 the capture releases over three times its relaxation energy, where one vibration gives far too little, and other routes usually take over. An attractive centre often captures much faster through its hydrogen-like states.", "direct_multiphonon_cross_section_at_300_K_cm²": {"HSE06": "under 1e-24", "DD-r²SCAN": "under 1e-24", "HISS": "under 1e-24", "r²SCAN": "under 1e-24"}, "in_HSE06": {"coupling_eV_per_u½Å": 0.0088, "coupling_taken_at": "Zr_Al(0)", "Sommerfeld_factor_at_300_K": 15.0}}, "agreement_between_methods": {"the_level_lies": {"in the gap's upper half": "HSE06, DD-r²SCAN, HISS and r²SCAN"}, "the_lower_barrier_on_the_curves_is": {"the electron's": "HSE06, DD-r²SCAN, HISS and r²SCAN"}, "the_electron's_capture_is": {"not inverted": "HSE06 and r²SCAN", "inverted": "DD-r²SCAN and HISS"}, "the_hole's_capture_is": {"inverted": "HSE06, DD-r²SCAN, HISS and r²SCAN"}, "range_of_λ_among_the_hybrids_as_percent_of_its_mean": 5}, "atoms_in_HSE06": {"orbital_that_takes_the_carrier": "By Löwdin's projections at x = 0.5 and one k-point, which can make like atoms differ, it has 83% on Zr1 (mostly d), and 0% on the half of the atoms that is furthest from the defect.", "bonds_and_near_distances_that_change_most_Å_from_0_to_-1": ["O1–Zr1 1.994 → 2.119", "O1–Al1 1.996 → 1.913", "O4–Zr1 2.171 → 2.232", "O1–Al3 1.884 → 1.825", "O5–Zr1 2.177 → 2.232", "Al2–O7 1.969 → 2.021"], "columns": "atom | place at x = 0, in Å from the defect's middle | move to x = 1, in Å | moments at x = 0 and 1, in μB | Bader charges likewise", "nearest_atoms": ["Zr1 | 0.00 0.00 0.00 | 0.05 -0.03 0.02 | 0.69 1.32 | 2.18 1.63", "O1 | -0.80 1.67 0.75 | -0.02 0.09 0.01 | 0.01 0.07 | -1.62 -1.70", "O2 | -1.01 -1.65 0.74 | -0.06 -0.03 0.02 | 0.05 0.07 | -1.66 -1.70", "O3 | 1.94 -0.17 0.75 | 0.09 0.00 0.01 | 0.04 0.07 | -1.66 -1.71", "O4 | -1.50 -0.09 -1.57 | 0.00 0.02 -0.02 | 0.03 0.04 | -1.66 -1.69", "O5 | 0.83 -1.31 -1.52 | 0.02 -0.04 -0.06 | 0.00 0.04 | -1.66 -1.69", "O6 | 0.79 1.32 -1.56 | 0.00 0.00 -0.03 | 0.03 0.04 | -1.67 -1.69", "Al1 | 0.05 2.79 -0.66 | -0.01 -0.06 0.03 | 0.01 0.03 | 2.58 2.59", "Al2 | 2.48 -1.43 -0.63 | -0.04 0.01 -0.01 | 0.01 0.03 | 2.59 2.59", "Al3 | 0.03 2.76 2.04 | -0.01 0.00 -0.01 | 0.00 0.01 | 2.59 2.59", "O7 | 3.95 -1.45 0.68 | 0.03 -0.02 0.00 | 0.00 0.00 | -1.72 -1.72"]}, "curves_in_HSE06": {"columns": "x | Q in u½Å | the cell's energy in eV above its own minimum, of Zr_Al(0) | of Zr_Al(-1). Brackets mark a point that the curve leaves out, as one charge's electrons are changing their state there or before it, and a dash one that wasn't obtained.", "points": ["-1.74 | -2.12 | 2.608 | –", "-1.29 | -1.57 | 1.408 | –", "-0.86 | -1.05 | 0.609 | –", "-0.43 | -0.52 | 0.147 | (1.312)", "0.00 | 0.00 | 0.000 | 0.741", "0.25 | 0.30 | 0.048 | 0.417", "0.50 | 0.61 | 0.190 | 0.185", "0.75 | 0.91 | 0.421 | 0.046", "1.00 | 1.22 | 0.735 | 0.000", "1.44 | 1.75 | (1.443) | 0.139", "1.90 | 2.32 | – | 0.598", "2.38 | 2.90 | – | 1.397", "2.89 | 3.52 | – | 2.595"]}, "host_crystal": {"primitive_cell_Å": ["-4.7596 0.0000 0.0000", "2.3798 -4.1219 0.0000", "-2.3798 1.3740 4.3321"], "supercell_matrix": [[-2, -3, -1], [0, 2, -1], [3, 0, -1]], "nearest_image_Å": 12.7, "means_over_directions_in_r²SCAN": {"optical_permittivity": 3.1, "static_permittivity": 10.1, "mean_longitudinal_optical_phonon_meV": 108}, "masses_of_one_band_and_valley_in_HSE06": {"electron": {"density_of_states": 0.38, "harmonic_mean": 0.38}, "hole": {"density_of_states": 2.1, "harmonic_mean": 0.9}}}, "run_times": ["HSE06 relaxation and search for lower electronic states in our DFT code, 3 runs (190 atoms): 26 to 56 s each on one H100.", "HSE06 in our DFT code: both charges' relaxations, the points of both curves, and the searches for lower electronic states (190 atoms): 259 s on one H100.", "HSE06 relaxation of the perfect supercell, and band edges in the primitive cell, in our DFT code (190 atoms): 22 s on one H200.", "HSE06 electron–phonon couplings with the band edges in our DFT code (190 atoms): 161 s on one H100.", "DD-r²SCAN in our DFT code: both charges' relaxations, the points of both curves, and the searches for lower electronic states (190 atoms): 373 s on one H100.", "DD-r²SCAN relaxation of the perfect supercell, and band edges in the primitive cell, in our DFT code (190 atoms): 14 s on one H200.", "HISS in our DFT code: both charges' relaxations, the points of both curves, and the searches for lower electronic states (190 atoms): 370 s on one H100.", "HISS relaxation of the perfect supercell, and band edges in the primitive cell, in our DFT code (190 atoms): 28 s on one H200.", "r²SCAN in our DFT code: both charges' relaxations, the points of both curves, and the searches for lower electronic states (190 atoms): 1,049 s on 32 vCPUs (AMD EPYC 9755).", "r²SCAN relaxation of the perfect supercell, and band edges in the primitive cell, in our DFT code (190 atoms): 12 s on 32 vCPUs (AMD EPYC)."]}